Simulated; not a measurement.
{"formula": "YNiP", "space_group": "P6_3/mmc", "property": "Bader charges", "method": {"name": "r²SCAN, with Bader's analysis of the density", "program": "our DFT code", "known_error": "In our tests on over 100 crystals, our DFT code's and VASP's mean charges of an element differed by 0.01 e in the median, and by about 0.3 e at most, in perchlorates, where our DFT code's match a calculation with all the electrons."}, "notes": ["A Bader charge is not an oxidation state: in a salt it's usually smaller, and in an alloy it also counts how the atoms share the space.", "Our own script averages the atoms' charges, and gives any maximum of the density on a bond between two like atoms of a non-metal or metalloid to those atoms.", "Electrons between the atoms, as in an electride, count as an atom's unless the density has a maximum there."], "values": {"mean_charges_e": {"Y": 1.78, "Ni": -0.51, "P": -1.27}, "mean_basin_volumes_Å3": {"Y": 14.4, "Ni": 15.3, "P": 20.8}}, "structure": {"cell": {"a": 3.871, "c": 15.584}, "sites": [["Y", "2a", 0, 0, 0], ["Y", "2b", 0, 0, 0.25], ["Ni", "4f", "1/3", "2/3", 0.1281], ["P", "4f", "1/3", "2/3", 0.6231]], "relaxed_in": "r²SCAN", "starting_structure": "a calculated one from the Materials Project"}, "ground_state": {"method": "r²SCAN", "program": "our DFT code", "energy_above_hull_meV_per_atom": 0, "magnetic_order": "none"}, "run_times": {"this_property": ["Our DFT code, r²SCAN single point with Bader charges (12 atoms, 676 k-points): 17 s on 4 vCPUs (AMD EPYC)."]}}